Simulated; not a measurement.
{"material": "amorphous SiO₂/largely crystalline HfO₂ with an oxide layer of 50% Mg and 50% Nb", "family": "dipole layers between amorphous silica and largely crystalline hafnia", "design": {"dopant": "Nb", "codopant": "Mg", "share": 50}, "added_cations_1e14_per_cm2": {"Mg": 3.63, "Nb": 3.63}, "method": "Learned potentials made this structure. NEP89 quenched the two films, and PET-MAD relaxed them, and then, with every mass set to 25 u, melted the middle of the stack at 5000 K, held it at 3200 K for 4.5 ps, cooled it to 1400 K in 9 ps and then to 100 K, and relaxed it. r²SCAN at 500 eV (PAW, Γ point, dipole correction) then relaxed it for up to 12 steps, towards 0.12 eV/Å. Atoms tagged 0 stayed where the potentials put them, and those tagged 2 moved as one body. The undoped stacks' and crystalline oxides' values were calculated beforehand in the DFT code, with the same PAW files. A threshold shift is the vacuum step of a blank, which is the same stack with a layer of HfO₂, less this stack's.", "check_against_measurements": "This method missed its check: for six elements, differences between mean shifts were 0.32 V off, where 0.25 was allowed and predicting no change gives 0.44. That supports a large change's direction, and not its size. The other quantities are unchecked. No measured shift was compared for Nb.", "limits": "There is no silicon channel, gate metal or fixed charge, and the layer was put at the interface by hand. The potentials have no explicit long-range electrostatics. PET-MAD's energies favour large dipoles more than r²SCAN's do, so it probably exaggerates differences between layers. The slab's free faces can set its gap. The melt's height is fixed by an assumed volume for each oxide, which the added thickness mostly repeats.", "note": "This is one small glass. Its step scatters from glass to glass by 0.6 to 1.2 V, depending on the layer, so only the mean of many is a prediction. A state's shares are as the DFT code divides it among the atoms, and another division would give other shares.", "zero_of_the_shifts": "The blank only adds HfO₂ to HfO₂, which should shift nothing, yet its vacuum step lies 0.26 ± 0.05 V from that of the stack with no layer, for an unknown cause. So the zero of these shifts is unsure by about that much, and those from the blank were mostly more negative than the measured ones. This layer's mean shift is negative from the blank and positive from the stack with no layer, so the calculation doesn't show which way it moves a threshold.", "threshold_shift_of_all_cells_V": {"mean": -0.062, "standard_error": 0.082, "cells": 128, "mean_from_the_stack_with_no_layer": 0.203}, "r2SCAN": {"vacuum_step_hafnia_less_silica_eV": -0.819, "slab_gap_eV": 3.673, "highest_filled_state_shares": {"O": 0.93, "Si": 0.05, "Hf": 0.0, "Mg": 0.01, "Nb": 0.0}, "lowest_empty_state_shares": {"O": 0.34, "Si": 0.02, "Hf": 0.02, "Mg": 0.0, "Nb": 0.62}, "threshold_shift_V": -0.471, "largest_force_left_eV_per_angstrom": 0.103, "dopants": {"Mg": {"effective_coordination_number": 4.05, "oxygen_bond_angstrom": 2.0, "share_of_its_oxygens_on_Si": 0.12, "share_of_its_oxygens_on_Hf": 0.56}, "Nb": {"effective_coordination_number": 3.93, "oxygen_bond_angstrom": 1.852, "share_of_its_oxygens_on_Si": 0.2, "share_of_its_oxygens_on_Hf": 0.4}}, "Si_O_Si_bridges": 44, "oxygens_on_one_Si": 8, "O_O_bonds": 0}, "structure_from_the_learned_potentials": {"cell_angstrom": [10.5, 10.5, 29.0], "elements": "O O O Si O Si Si Si Si O O O Si O O Si O O Si O Si O O Si O Si O Si O Si O O O O O Si O O Si O Si O O O O O O Si O O O O O O O Si O Si Si Si Si O Si O O O O O Si O O O O Hf O Hf Hf O O O O O O O O O Hf Hf O O O Hf O Hf O O O O Hf O Hf O O O Hf O Hf Hf O O O O Hf Hf Hf O Hf Hf O Hf O O O Hf Hf Hf O O O Hf O Hf O O O O O O O O Hf O O O O Mg Nb Mg Nb O O Nb O Nb O O O O O O O Mg Mg O O O", "tags": "1010011110010111110000110000100011111101010100100001000111101011010101002212212212222111212111222221221121112122122111121111221212211121211112221111111111111111111111", "positions_angstrom": [[3.434, 5.45, 9.665], [8.64, 5.703, 7.56], [2.34, 9.813, 9.184], [5.654, 4.928, 6.75], [6.681, 10.021, 8.86], [5.928, 0.922, 9.122], [1.1, 6.522, 11.342], [4.489, 6.369, 10.49], [1.918, 4.989, 9.252], [6.353, 4.644, 8.197], [8.553, 8.902, 7.442], [0.655, 2.785, 12.148], [1.719, 0.686, 8.541], [8.159, 1.073, 12.044], [10.08, 6.979, 11.174], [9.16, 10.404, 11.47], [4.576, 0.619, 9.969], [0.203, 0.233, 11.771], [2.967, 1.622, 5.972], [2.766, 3.223, 5.661], [8.082, 9.222, 8.939], [2.188, 3.916, 8.03], [7.932, 7.844, 9.848], [1.207, 1.518, 11.432], [8.873, 7.211, 5.413], [7.969, 4.474, 8.407], [9.904, 9.843, 5.401], [2.728, 4.519, 6.615], [7.042, 3.6, 12.056], [0.227, 0.651, 5.942], [0.451, 7.987, 6.783], [4.494, 1.259, 5.479], [5.465, 0.094, 15.393], [9.053, 10.173, 9.845], [8.261, 4.636, 9.986], [2.902, 8.323, 9.373], [1.289, 1.619, 9.779], [5.872, 5.558, 10.555], [8.563, 2.838, 6.019], [2.771, 1.222, 11.867], [8.208, 5.837, 5.989], [6.797, 1.956, 10.028], [2.876, 1.287, 7.566], [4.063, 9.549, 12.099], [8.455, 3.114, 7.633], [5.592, 3.574, 5.885], [5.516, 5.616, 14.541], [9.53, 8.482, 6.229], [0.432, 0.506, 7.558], [6.58, 5.996, 5.942], [1.726, 0.815, 5.28], [2.007, 7.705, 10.627], [4.114, 5.325, 6.876], [0.811, 6.047, 8.569], [7.326, 1.817, 5.604], [8.601, 7.547, 11.308], [5.486, 1.386, 12.252], [4.213, 0.596, 11.569], [5.15, 1.465, 16.166], [1.43, 6.865, 7.317], [6.88, 2.004, 11.654], [1.761, 5.754, 6.166], [7.214, 4.972, 11.193], [1.224, 4.982, 10.724], [8.563, 4.352, 5.334], [4.178, 6.659, 12.047], [5.712, 1.647, 7.718], [4.429, 7.864, 9.779], [5.797, 2.002, 6.147], [8.658, 8.955, 12.127], [2.737, 7.598, 7.947], [9.898, 2.016, 5.638], [8.241, 3.075, 21.907], [9.715, 10.074, 23.291], [8.197, 4.507, 14.863], [9.717, 3.074, 23.291], [1.878, 8.324, 22.188], [6.707, 8.298, 20.061], [0.511, 4.822, 23.659], [2.991, 6.574, 21.904], [5.928, 1.615, 17.607], [5.712, 6.576, 21.71], [8.57, 1.325, 23.72], [3.318, 4.824, 23.718], [8.239, 6.577, 21.907], [1.718, 3.132, 18.048], [0.43, 3.107, 19.587], [5.659, 8.731, 15.967], [0.51, 8.325, 23.662], [3.236, 4.693, 16.411], [5.71, 10.074, 21.71], [3.026, 8.437, 18.381], [9.862, 4.35, 17.205], [5.75, 6.68, 19.365], [0.464, 3.073, 21.703], [5.759, 1.324, 23.667], [2.993, 3.074, 21.903], [8.57, 8.326, 23.72], [4.464, 3.073, 23.294], [8.795, 1.664, 16.244], [7.128, 1.326, 22.195], [3.317, 1.325, 23.717], [9.116, 9.745, 18.624], [7.216, 6.598, 17.872], [7.129, 4.825, 22.194], [3.721, 6.707, 19.388], [3.227, 4.73, 18.502], [7.99, 1.053, 18.01], [0.462, 10.073, 21.704], [1.838, 4.741, 20.119], [0.462, 6.575, 21.705], [8.571, 4.827, 23.719], [8.436, 8.268, 17.329], [7.126, 8.326, 22.197], [1.88, 4.823, 22.188], [1.68, 8.814, 13.739], [0.618, 6.432, 19.582], [0.281, 10.272, 19.561], [9.597, 6.967, 18.453], [4.462, 10.074, 23.294], [1.436, 8.345, 19.926], [9.708, 1.58, 19.168], [6.981, 4.94, 20.078], [5.976, 3.094, 19.4], [1.879, 1.325, 22.187], [9.715, 6.575, 23.291], [3.989, 2.786, 19.268], [5.759, 4.824, 23.664], [7.706, 3.222, 18.247], [4.462, 6.573, 23.294], [5.714, 3.074, 21.709], [2.92, 1.301, 18.346], [4.337, 8.087, 14.465], [2.433, 8.366, 16.492], [3.317, 8.324, 23.716], [4.915, 7.984, 17.653], [0.51, 1.325, 23.659], [6.892, 1.246, 19.939], [9.801, 4.791, 19.876], [5.215, 4.8, 18.398], [8.387, 5.092, 18.494], [2.99, 10.075, 21.904], [8.239, 10.075, 21.907], [5.758, 8.324, 23.669], [7.351, 7.818, 15.483], [1.214, 4.892, 16.392], [0.96, 8.159, 15.39], [7.327, 6.172, 14.366], [9.361, 3.382, 15.651], [7.788, 6.287, 12.108], [1.563, 10.24, 18.09], [3.305, 8.06, 12.998], [3.317, 3.964, 13.579], [4.407, 4.26, 14.956], [3.566, 1.521, 16.506], [6.997, 9.71, 17.408], [3.988, 10.134, 18.98], [9.901, 8.882, 16.074], [0.586, 6.423, 15.333], [1.681, 6.354, 12.816], [0.514, 3.64, 14.884], [5.834, 10.016, 19.688], [1.45, 4.198, 13.121], [1.702, 6.112, 17.96], [1.608, 1.382, 20.099], [5.535, 2.746, 15.246]]}, "structure_after_r2SCAN": {"cell_angstrom": [10.5, 10.5, 29.0], "elements": "O O O Si O Si Si Si Si O O O Si O O Si O O Si O Si O O Si O Si O Si O Si O O O O O Si O O Si O Si O O O O O O Si O O O O O O O Si O Si Si Si Si O Si O O O O O Si O O O O Hf O Hf Hf O O O O O O O O O Hf Hf O O O Hf O Hf O O O O Hf O Hf O O O Hf O Hf Hf O O O O Hf Hf Hf O Hf Hf O Hf O O O Hf Hf Hf O O O Hf O Hf O O O O O O O O Hf O O O O Mg Nb Mg Nb O O Nb O Nb O O O O O O O Mg Mg O O O", "tags": "1010011110010111110000110000100011111101010100100001000111101011010101002212212212222111212111222221221121112122122111121111221212211121211112221111111111111111111111", "positions_angstrom": [[3.448, 5.453, 9.674], [8.64, 5.703, 7.56], [2.333, 9.813, 9.181], [5.654, 4.928, 6.75], [6.681, 10.021, 8.86], [5.928, 0.923, 9.12], [1.128, 6.53, 11.362], [4.503, 6.389, 10.49], [1.928, 5.0, 9.254], [6.353, 4.644, 8.197], [8.553, 8.902, 7.442], [0.697, 2.803, 12.154], [1.719, 0.686, 8.541], [8.164, 1.089, 12.028], [10.104, 6.986, 11.224], [9.162, 10.419, 11.459], [4.579, 0.612, 9.966], [0.205, 0.248, 11.764], [2.967, 1.622, 5.972], [2.766, 3.223, 5.661], [8.082, 9.222, 8.939], [2.188, 3.916, 8.03], [7.966, 7.842, 9.841], [1.218, 1.526, 11.431], [8.873, 7.211, 5.413], [7.969, 4.474, 8.407], [9.904, 9.843, 5.401], [2.728, 4.519, 6.615], [7.027, 3.613, 12.035], [0.227, 0.651, 5.942], [0.451, 7.987, 6.783], [4.494, 1.259, 5.479], [5.531, 0.158, 15.41], [9.054, 10.183, 9.836], [8.27, 4.637, 9.982], [2.903, 8.327, 9.371], [1.295, 1.624, 9.777], [5.889, 5.582, 10.533], [8.563, 2.838, 6.019], [2.781, 1.223, 11.858], [8.208, 5.837, 5.989], [6.795, 1.96, 10.019], [2.876, 1.287, 7.566], [4.088, 9.558, 12.102], [8.455, 3.114, 7.633], [5.592, 3.574, 5.885], [5.567, 5.678, 14.57], [9.53, 8.482, 6.229], [0.432, 0.506, 7.558], [6.58, 5.996, 5.942], [1.726, 0.815, 5.28], [2.009, 7.705, 10.613], [4.114, 5.325, 6.876], [0.811, 6.047, 8.569], [7.326, 1.817, 5.604], [8.622, 7.554, 11.308], [5.493, 1.394, 12.243], [4.224, 0.6, 11.565], [5.218, 1.53, 16.183], [1.43, 6.865, 7.317], [6.881, 2.018, 11.641], [1.761, 5.754, 6.166], [7.223, 4.989, 11.185], [1.239, 4.996, 10.728], [8.563, 4.352, 5.334], [4.216, 6.693, 12.044], [5.712, 1.647, 7.718], [4.433, 7.876, 9.764], [5.797, 2.002, 6.147], [8.662, 8.972, 12.114], [2.737, 7.598, 7.947], [9.898, 2.016, 5.638], [8.304, 3.128, 21.94], [9.778, 10.127, 23.325], [8.278, 4.517, 14.711], [9.78, 3.127, 23.325], [1.941, 8.377, 22.222], [6.774, 8.348, 20.075], [0.574, 4.875, 23.693], [3.054, 6.627, 21.937], [6.001, 1.688, 17.618], [5.775, 6.629, 21.744], [8.633, 1.379, 23.754], [3.382, 4.877, 23.752], [8.302, 6.63, 21.941], [1.749, 3.195, 18.058], [0.51, 3.145, 19.637], [5.739, 8.798, 15.995], [0.573, 8.378, 23.696], [3.291, 4.746, 16.425], [5.774, 10.128, 21.744], [3.096, 8.511, 18.406], [9.827, 4.477, 17.111], [5.804, 6.734, 19.391], [0.527, 3.127, 21.737], [5.822, 1.377, 23.7], [3.056, 3.128, 21.937], [8.633, 8.38, 23.754], [4.528, 3.126, 23.327], [8.852, 1.746, 16.28], [7.191, 1.379, 22.229], [3.38, 1.378, 23.75], [9.187, 9.813, 18.657], [7.266, 6.64, 17.891], [7.193, 4.878, 22.227], [3.771, 6.773, 19.403], [3.279, 4.784, 18.513], [8.063, 1.124, 18.035], [0.525, 10.126, 21.738], [1.918, 4.792, 20.151], [0.525, 6.628, 21.738], [8.634, 4.88, 23.753], [8.492, 8.324, 17.389], [7.189, 8.379, 22.23], [1.943, 4.876, 22.222], [1.733, 8.836, 13.759], [0.685, 6.488, 19.611], [0.352, 10.325, 19.588], [9.645, 7.034, 18.523], [4.525, 10.127, 23.328], [1.505, 8.405, 19.95], [9.786, 1.635, 19.201], [7.04, 5.004, 20.111], [6.033, 3.149, 19.447], [1.942, 1.378, 22.221], [9.778, 6.628, 23.325], [4.046, 2.84, 19.277], [5.822, 4.877, 23.698], [7.77, 3.272, 18.32], [4.526, 6.626, 23.328], [5.777, 3.127, 21.743], [2.98, 1.361, 18.357], [4.382, 8.125, 14.504], [2.477, 8.414, 16.528], [3.38, 8.377, 23.75], [4.969, 8.05, 17.667], [0.573, 1.378, 23.693], [6.952, 1.304, 19.974], [9.886, 4.825, 19.863], [5.267, 4.856, 18.443], [8.444, 5.144, 18.523], [3.053, 10.128, 21.938], [8.302, 10.128, 21.941], [5.821, 8.377, 23.703], [7.413, 7.864, 15.525], [1.257, 4.934, 16.413], [1.006, 8.226, 15.425], [7.382, 6.216, 14.41], [9.42, 3.434, 15.589], [7.798, 6.302, 12.089], [1.622, 10.3, 18.107], [3.356, 8.082, 13.037], [3.397, 4.021, 13.567], [4.456, 4.321, 14.966], [3.63, 1.584, 16.519], [7.051, 9.771, 17.443], [4.059, 10.21, 18.998], [9.937, 8.928, 16.106], [0.682, 6.485, 15.344], [1.742, 6.368, 12.822], [0.611, 3.663, 14.897], [5.907, 10.076, 19.71], [1.521, 4.201, 13.133], [1.73, 6.144, 17.981], [1.689, 1.43, 20.125], [5.586, 2.817, 15.26]]}, "run_times": ["melt and quench of 2 cells with the learned potential PET-MAD, 64 runs (166 atoms): 3,460 to 5,289 s each on 4 vCPUs (AMD EPYC).", "r²SCAN relaxation, 128 runs (166 atoms): 103 to 1,461 s each on 16 vCPUs (AMD EPYC, Intel Xeon).", "HSE06 single point, 4 runs (166 atoms): 423 to 511 s each on 16 vCPUs (AMD EPYC)."]}